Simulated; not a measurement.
{"formula": "Cu3TaTeSe3", "space_group": "R3m", "property": "dielectric response", "method": {"name": "r²SCAN perturbation theory, at 0 K", "program": "dft", "known_error": "In our tests against measurements, in r²SCAN, electronic permittivities over 5, in transition metals' compounds, were typically 16% too high (12 crystals), and static ones under 20 in those compounds were 13% off (10, mostly measured at room temperature)."}, "notes": ["Our six compounds of Cu had electronic permittivities 15 to 38% too high.", "The indices and the reflectance, at normal incidence, hold well below the gap and above the vibrations, and the polarisability is by Clausius and Mossotti's relation. A single permittivity is a mean over directions, and the single index and the reflectance follow from the mean electronic permittivity. The principal indices are listed lowest first, and the birefringence is their spread.", "Tensors have x along a and y in the plane of a and b, and a Born tensor is that of the atom at its site's listed position, with a row for each direction of the field.", "The listed frequencies are harmonic, at Γ and transverse, with each degenerate set given once. Stability away from Γ wasn't calculated.", "The static permittivity is for a cell that keeps its shape, so it leaves out any part from a piezoelectric strain.", "The values leave out spin–orbit coupling.", "The remaining notes are on the crystal's structure and ground state.", "r²SCAN puts Cu's and Ag's filled d levels too high, so such a compound's gap is typically 0.6 to 1.1 eV too narrow, and can close."], "caution": "Some of these results are doubtful; see the notes after them.", "values": {"static_permittivity": 7.31, "electronic_permittivity": 7.04, "ionic_permittivity": 0.27, "refractive_index": 2.65, "principal_refractive_indices": [2.642, 2.642, 2.677], "birefringence": 0.035, "reflectance_below_the_gap": 0.205, "electronic_polarisability_Å3_per_formula_unit": 30.2, "static_permittivity_tensor": [[7.27, 0, 0], [0, 7.27, 0], [0, 0, 7.38]], "electronic_permittivity_tensor": [[6.98, 0, 0], [0, 6.98, 0], [0, 0, 7.17]], "born_charges_e": [{"site": "Cu", "mean": 0.31, "tensor": [[0.29, 0.04, 0.04], [0.04, 0.33, -0.03], [0.07, -0.04, 0.3]]}, {"site": "Ta", "mean": 1.62, "tensor": [[1.66, 0, 0], [0, 1.66, 0], [0, 0, 1.55]]}, {"site": "Te", "mean": -0.36, "tensor": [[0.08, 0, 0], [0, 0.08, 0], [0, 0, -1.25]]}, {"site": "Se", "mean": -0.72, "tensor": [[-1.19, 0.52, -0.42], [0.52, -0.59, 0.24], [-0.43, 0.25, -0.4]]}], "infrared_active_frequencies_cm-1": [71, 112, 116, 134, 136, 154, 171, 178, 186, 216, 261, 278], "permittivity_that_each_adds": [0.01, 0.02, 0.01, 0.0, 0.01, 0.0, 0.0, 0.02, 0.01, 0.01, 0.04, 0.14], "other_optical_frequencies_cm-1": [75, 166], "highest_polar_longitudinal_frequency_cm-1": 282}, "structure": {"cell": {"a": 8.197, "c": 9.766}, "sites": [["Cu", "9b", 0.1654, 0.8346, 0], ["Ta", "3a", 0, 0, 0.1674], ["Te", "3a", 0, 0, 0.4388], ["Se", "9b", 0.1716, 0.8284, 0.7498]], "relaxed_in": "r²SCAN", "starting_structure": "a guess, made by putting other elements into another crystal's structure, and relaxing or resizing it with learned potentials"}, "ground_state": {"method": "r²SCAN", "program": "dft", "energy_above_hull_meV_per_atom": 0, "magnetic_order": "none"}, "notes_on_the_results": {"notes": ["The k-mesh may be coarse for the vibrations. It wasn't refined further, since a small error in their forces would change the static permittivity by under 4%.", "Of the 0.27 that the ions add to the mean permittivity, 0.14 comes from the vibration at 278 cm⁻¹ (kinetic energy 60% Se and 34% Ta), 0.04 from that at 261 cm⁻¹ (68% Se and 23% Ta) and 0.02 from that at 178 cm⁻¹ (53% Cu and 46% Se). The polar vibrations' mean frequency, weighted by what each adds and taken over inverse squares, is 203 cm⁻¹. That leaves out those under 112 cm⁻¹, which together add only 0.01.", "The lowest optical vibration's kinetic energy is 49% Cu, 27% Te and 23% Se, and the highest one's 60% Se and 34% Ta."]}, "run_times": {"this_property": ["r²SCAN DFPT Γ-point phonons, permittivity and Born charges with their ground state (8 atoms, 108 k-points, further k-points of its own for the field's response): 37 s on 16 vCPUs (AMD EPYC)."]}}